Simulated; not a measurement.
{"material": "amorphous SiO₂/largely crystalline HfO₂ with an oxide layer of 50% Mg and 50% Po, at 10.9×10¹⁴ cations/cm²", "family": "thinner and thicker dipole layers between amorphous silica and largely crystalline hafnia", "design": {"dopant": "Mg", "codopant": "Po", "share": 50, "cations": 12}, "added_cations_1e14_per_cm2": {"Mg": 5.44, "Po": 5.44}, "method": "Learned potentials made this structure. NEP89 quenched the two films, and PET-MAD relaxed them, and then, with every mass set to 25 u, melted the middle of the stack at 5000 K, held it at 3200 K for 4.5 ps, cooled it to 1400 K in 9 ps and then to 100 K, and relaxed it. r²SCAN at 500 eV (PAW, Γ point, dipole correction) then relaxed it for up to 12 steps, towards 0.12 eV/Å. Atoms tagged 0 stayed where the potentials put them, and those tagged 2 moved as one body. The undoped stacks' and crystalline oxides' values were calculated beforehand in the DFT code, with the same PAW files. A threshold shift is the vacuum step of a blank, which is the same stack with a layer of HfO₂, less this stack's. The blank's layer has as many cations as this one. What HSE06 adds to the blank is taken from a blank with eight. No cell was tested for whether bonds still join the silica to the hafnia.", "check_against_measurements": "At this dose the method failed its check. With La, Al and Y, mean shifts from the blank were 0.37 V off, where predicting no shift gives 0.29, though the three came out in the measured order. From the stack with no layer, which wasn't the check's zero, they were 0.20 V off. The measured values were interpolated or scaled from other doses, and the other elements and quantities are unchecked at this one. Measured with Mg alone, in other stacks: −0.2 V (Ritzenthaler et al., ICICDT 2015) and −0.5 V (Sato et al., VLSI Symposium 2008), both at unknown doses. No measured shift was compared for Po.", "limits": "There is no silicon channel, gate metal or fixed charge, and the layer was put at the interface by hand. The potentials have no explicit long-range electrostatics. PET-MAD's energies favour large dipoles more than r²SCAN's do, so it probably exaggerates differences between layers. The slab's free faces can set its gap. The melt's height is fixed by an assumed volume for each oxide, which the added thickness mostly repeats.", "note": "This is one small glass. Its step scatters from glass to glass by 0.6 to 1.2 V, depending on the layer, so only the mean of many is a prediction. A state's shares are as the DFT code divides it among the atoms, and another division would give other shares.", "zero_of_the_shifts": "The blank only adds HfO₂ to HfO₂, which should shift nothing, yet its vacuum step lies 0.41 ± 0.05 V from that of the stack with no layer, for an unknown cause. So the zero of these shifts is unsure by about that much, and those from the blank were mostly more negative than the measured ones.", "threshold_shift_of_all_cells_V": {"mean": -0.661, "standard_error": 0.072, "cells": 127, "mean_from_the_stack_with_no_layer": -0.252}, "r2SCAN": {"vacuum_step_hafnia_less_silica_eV": 0.075, "slab_gap_eV": 1.824, "highest_filled_state_shares": {"O": 0.95, "Si": 0.0, "Hf": 0.05, "Po": 0.0, "Mg": 0.0}, "lowest_empty_state_shares": {"O": 0.48, "Si": 0.02, "Hf": 0.0, "Po": 0.5, "Mg": 0.0}, "threshold_shift_V": -1.998, "largest_force_left_eV_per_angstrom": 0.166, "dopants": {"Mg": {"effective_coordination_number": 4.2, "oxygen_bond_angstrom": 2.016, "share_of_its_oxygens_on_Si": 0.58, "share_of_its_oxygens_on_Hf": 0.42}, "Po": {"effective_coordination_number": 3.44, "oxygen_bond_angstrom": 2.077, "share_of_its_oxygens_on_Si": 0.28, "share_of_its_oxygens_on_Hf": 0.5}}, "Si_O_Si_bridges": 39, "oxygens_on_one_Si": 18, "O_O_bonds": 0}, "structure_from_the_learned_potentials": {"cell_angstrom": [10.5, 10.5, 30.0], "elements": "O O O O O O Si O Si Si Si O O O O O Si Si Si O O O O O O Si Si Si O O O Si O O O O Si O O O O Si O O O O Si Si O O Si Si O O Si O O O O O Si Si Si Si O O O Si O O O Si O O Hf O O Hf Hf Hf O O O Hf O O O O Hf O O O Hf O O Hf O O O O Hf O Hf O O Hf O O O O O O Hf Hf Hf O Hf Hf O O O Hf Hf O Hf O O O Hf O Hf O O O O O O O O Hf Hf O O Hf O Po O Po O O Po O O O Po O Mg O O Mg Mg O O O O O O Po O Mg O Mg Po Mg", "tags": "010001100100101110101101100111011110100001101111011100001100000110101010222211121121122122122121222111221222211122111111122211121211212121222211111111111111111111111111111111", "positions_angstrom": [[2.609, 7.785, 8.236], [9.506, 8.047, 12.03], [5.663, 5.964, 8.453], [4.306, 8.141, 6.288], [8.296, 1.01, 6.124], [9.491, 0.24, 10.579], [10.172, 3.687, 11.865], [8.242, 5.737, 7.448], [5.286, 4.387, 8.386], [0.693, 1.361, 15.695], [10.488, 8.053, 6.402], [6.395, 3.799, 7.377], [2.911, 5.699, 11.984], [2.153, 3.563, 5.668], [5.43, 3.846, 9.89], [1.192, 9.602, 9.565], [2.532, 4.238, 11.438], [8.825, 5.439, 5.961], [1.231, 7.974, 9.137], [3.838, 4.085, 7.724], [4.72, 1.332, 10.033], [3.73, 3.121, 11.717], [0.274, 1.742, 5.957], [6.584, 8.104, 12.395], [8.224, 10.486, 12.779], [6.728, 1.001, 6.454], [0.624, 3.317, 6.202], [1.17, 10.409, 18.151], [7.851, 6.997, 9.707], [10.1, 3.865, 10.216], [6.477, 1.127, 8.082], [5.656, 0.293, 9.207], [1.667, 7.971, 12.814], [6.375, 9.838, 10.342], [6.248, 2.348, 11.987], [6.797, 8.0, 7.472], [0.868, 3.364, 9.301], [1.538, 8.068, 5.884], [9.853, 0.628, 8.152], [2.889, 5.972, 6.212], [6.051, 10.086, 6.03], [2.388, 6.571, 13.303], [1.071, 1.765, 9.661], [4.785, 4.361, 5.308], [4.915, 0.456, 17.722], [2.179, 4.15, 9.861], [5.123, 2.658, 10.932], [0.208, 0.381, 9.48], [9.567, 6.902, 5.664], [9.657, 2.227, 12.351], [9.552, 0.636, 12.19], [0.203, 8.632, 12.937], [9.976, 4.324, 5.632], [4.895, 9.647, 8.352], [7.15, 6.618, 8.265], [6.222, 2.207, 5.47], [6.389, 2.65, 19.278], [1.346, 5.746, 14.171], [7.487, 4.775, 5.198], [0.604, 3.731, 7.756], [3.409, 4.463, 6.19], [5.507, 8.925, 7.034], [6.265, 3.812, 5.757], [4.068, 7.197, 15.584], [4.658, 5.787, 16.149], [0.049, 7.833, 8.053], [7.495, 4.536, 17.514], [2.859, 7.511, 6.652], [10.222, 8.586, 14.514], [9.984, 9.557, 6.052], [1.632, 1.459, 14.369], [9.77, 0.587, 6.545], [8.876, 3.43, 22.788], [1.883, 8.681, 22.794], [7.126, 10.094, 23.273], [3.626, 1.035, 24.802], [5.299, 5.213, 19.182], [5.729, 0.65, 19.734], [1.664, 5.262, 20.394], [5.378, 2.182, 24.376], [5.54, 2.714, 15.919], [9.712, 4.867, 16.106], [3.632, 8.726, 24.753], [8.999, 0.145, 20.035], [9.663, 1.078, 15.459], [1.88, 5.959, 22.985], [7.129, 6.285, 24.797], [0.409, 0.156, 21.027], [7.128, 4.844, 23.271], [1.879, 3.431, 22.79], [0.038, 7.043, 16.991], [5.381, 3.428, 22.789], [3.628, 10.094, 23.276], [10.373, 5.029, 21.226], [8.878, 8.679, 22.791], [6.273, 9.188, 17.382], [0.13, 6.285, 24.799], [5.377, 0.707, 22.987], [7.129, 1.036, 24.797], [1.274, 3.6, 12.236], [8.55, 6.423, 17.193], [4.236, 1.912, 20.567], [8.877, 2.182, 24.372], [3.63, 3.477, 24.747], [3.906, 3.308, 17.85], [1.88, 7.43, 24.377], [1.879, 0.709, 22.986], [0.128, 1.037, 24.8], [3.63, 6.283, 24.798], [3.329, 10.148, 21.143], [7.583, 3.497, 14.314], [1.555, 3.187, 20.29], [0.128, 10.096, 23.275], [3.629, 4.844, 23.271], [9.137, 6.964, 20.854], [8.339, 8.608, 16.694], [5.186, 3.713, 20.655], [2.228, 8.546, 20.528], [1.122, 2.591, 16.643], [7.913, 6.575, 15.152], [3.545, 7.172, 20.257], [5.379, 7.431, 24.373], [1.878, 2.182, 24.375], [0.128, 8.727, 24.75], [5.619, 7.183, 19.848], [3.536, 4.718, 21.194], [7.179, 0.237, 21.061], [8.878, 0.706, 22.985], [2.163, 1.463, 20.898], [5.377, 8.679, 22.788], [8.096, 3.891, 19.429], [7.087, 4.378, 21.12], [5.379, 5.956, 22.982], [8.87, 5.848, 19.18], [7.126, 8.728, 24.747], [9.353, 2.416, 19.36], [7.128, 3.478, 24.749], [9.084, 8.72, 19.959], [0.126, 3.478, 24.746], [0.128, 4.846, 23.272], [8.879, 7.431, 24.376], [8.879, 5.958, 22.985], [5.077, 8.407, 15.937], [5.499, 4.462, 17.294], [1.152, 4.907, 18.506], [1.169, 5.394, 16.421], [6.655, 7.254, 18.033], [2.849, 0.971, 12.803], [7.011, 10.38, 15.66], [0.763, 7.216, 20.651], [4.998, 8.361, 11.3], [1.951, 1.133, 18.843], [3.999, 9.714, 12.359], [7.444, 0.161, 18.475], [6.619, 1.841, 14.111], [7.116, 7.085, 21.04], [0.981, 8.502, 16.142], [1.39, 10.462, 16.479], [0.41, 10.268, 12.621], [0.706, 2.876, 18.57], [9.534, 6.423, 10.802], [9.428, 4.982, 12.415], [5.42, 9.132, 19.299], [1.762, 9.013, 18.62], [3.828, 7.036, 13.94], [2.573, 7.425, 16.16], [0.879, 6.953, 10.274], [7.98, 8.616, 14.628], [4.289, 1.377, 14.083], [7.998, 9.015, 11.196], [10.08, 0.106, 18.22], [8.782, 4.977, 14.333], [3.817, 1.74, 16.594], [8.621, 0.341, 16.893]]}, "structure_after_r2SCAN": {"cell_angstrom": [10.5, 10.5, 30.0], "elements": "O O O O O O Si O Si Si Si O O O O O Si Si Si O O O O O O Si Si Si O O O Si O O O O Si O O O O Si O O O O Si Si O O Si Si O O Si O O O O O Si Si Si Si O O O Si O O O Si O O Hf O O Hf Hf Hf O O O Hf O O O O Hf O O O Hf O O Hf O O O O Hf O Hf O O Hf O O O O O O Hf Hf Hf O Hf Hf O O O Hf Hf O Hf O O O Hf O Hf O O O O O O O O Hf Hf O O Hf O Po O Po O O Po O O O Po O Mg O O Mg Mg O O O O O O Po O Mg O Mg Po Mg", "tags": "010001100100101110101101100111011110100001101111011100001100000110101010222211121121122122122121222111221222211122111111122211121211212121222211111111111111111111111111111111", "positions_angstrom": [[2.609, 7.785, 8.236], [9.559, 8.127, 12.012], [5.663, 5.964, 8.453], [4.306, 8.141, 6.288], [8.296, 1.01, 6.124], [9.494, 0.309, 10.576], [10.225, 3.746, 11.851], [8.242, 5.737, 7.448], [5.286, 4.387, 8.386], [0.821, 1.464, 15.64], [10.488, 8.053, 6.402], [6.395, 3.799, 7.377], [3.033, 5.782, 11.842], [2.153, 3.563, 5.668], [5.488, 3.836, 9.87], [1.182, 9.605, 9.562], [2.582, 4.318, 11.363], [8.825, 5.439, 5.961], [1.233, 7.976, 9.133], [3.838, 4.085, 7.724], [4.684, 1.339, 10.002], [3.761, 3.184, 11.65], [0.274, 1.742, 5.957], [6.695, 8.187, 12.509], [8.276, 10.578, 12.805], [6.728, 1.001, 6.454], [0.624, 3.317, 6.202], [1.346, 10.473, 18.05], [7.86, 6.986, 9.698], [10.129, 3.866, 10.205], [6.477, 1.127, 8.082], [5.653, 0.277, 9.222], [1.795, 8.09, 12.664], [6.324, 9.866, 10.415], [6.231, 2.283, 11.968], [6.797, 8.0, 7.472], [0.888, 3.364, 9.292], [1.538, 8.068, 5.884], [9.853, 0.628, 8.152], [2.889, 5.972, 6.212], [6.051, 10.086, 6.03], [2.524, 6.689, 13.14], [1.105, 1.768, 9.645], [4.785, 4.361, 5.308], [5.044, 0.447, 17.748], [2.198, 4.178, 9.804], [5.158, 2.65, 10.892], [0.215, 0.398, 9.479], [9.567, 6.902, 5.664], [9.744, 2.289, 12.353], [9.604, 0.702, 12.191], [0.298, 8.714, 12.876], [9.976, 4.324, 5.632], [4.895, 9.647, 8.352], [7.15, 6.618, 8.265], [6.222, 2.207, 5.47], [6.565, 2.57, 19.209], [1.598, 5.851, 14.086], [7.487, 4.775, 5.198], [0.604, 3.731, 7.756], [3.409, 4.463, 6.19], [5.507, 8.925, 7.034], [6.265, 3.812, 5.757], [4.333, 7.322, 15.366], [4.82, 5.848, 15.862], [0.049, 7.833, 8.053], [7.627, 4.583, 17.335], [2.859, 7.511, 6.652], [10.386, 8.645, 14.463], [9.984, 9.557, 6.052], [1.646, 1.521, 14.238], [9.77, 0.587, 6.545], [9.114, 3.368, 22.643], [2.121, 8.619, 22.65], [7.364, 10.033, 23.129], [3.864, 0.973, 24.658], [5.545, 5.208, 19.055], [5.853, 0.581, 19.77], [1.932, 5.332, 20.282], [5.616, 2.12, 24.231], [5.734, 2.717, 16.006], [9.889, 4.885, 16.022], [3.869, 8.664, 24.609], [9.195, 0.018, 19.962], [9.781, 1.225, 15.432], [2.117, 5.897, 22.841], [7.367, 6.224, 24.653], [0.657, 0.074, 20.861], [7.366, 4.783, 23.127], [2.116, 3.37, 22.646], [0.22, 7.101, 16.869], [5.619, 3.366, 22.644], [3.865, 10.032, 23.132], [10.625, 5.043, 21.08], [9.116, 8.617, 22.647], [6.463, 9.23, 17.346], [0.367, 6.224, 24.655], [5.614, 0.646, 22.843], [7.366, 0.974, 24.653], [1.339, 3.704, 12.199], [8.71, 6.477, 17.146], [4.396, 1.936, 20.491], [9.115, 2.121, 24.228], [3.867, 3.415, 24.603], [4.055, 3.452, 17.825], [2.118, 7.368, 24.233], [2.116, 0.647, 22.842], [0.365, 0.975, 24.656], [3.868, 6.222, 24.654], [3.585, 10.152, 20.966], [7.643, 3.485, 14.216], [1.796, 3.239, 20.156], [0.366, 10.034, 23.131], [3.866, 4.783, 23.127], [9.351, 6.876, 20.763], [8.49, 8.65, 16.67], [5.412, 3.7, 20.542], [2.388, 8.582, 20.383], [1.318, 2.704, 16.547], [8.053, 6.616, 15.092], [3.656, 7.147, 20.09], [5.617, 7.369, 24.229], [2.116, 2.12, 24.231], [0.365, 8.665, 24.606], [5.793, 7.15, 19.784], [3.785, 4.728, 21.054], [7.386, 0.13, 20.977], [9.116, 0.644, 22.841], [2.372, 1.526, 20.825], [5.614, 8.618, 22.644], [8.234, 3.856, 19.248], [7.325, 4.36, 20.973], [5.617, 5.895, 22.838], [9.063, 5.799, 19.042], [7.363, 8.666, 24.603], [9.546, 2.461, 19.141], [7.366, 3.417, 24.605], [9.27, 8.634, 19.802], [0.363, 3.416, 24.602], [0.366, 4.784, 23.128], [9.117, 7.369, 24.232], [9.117, 5.896, 22.841], [5.465, 8.437, 15.666], [5.652, 4.58, 17.131], [1.389, 4.998, 18.371], [1.307, 5.435, 16.341], [6.789, 7.25, 17.917], [2.998, 1.203, 12.832], [7.198, 10.51, 15.651], [0.945, 7.246, 20.508], [4.969, 8.504, 11.732], [2.164, 1.192, 18.712], [4.364, 10.047, 12.822], [7.602, 0.131, 18.436], [6.649, 1.848, 14.138], [7.329, 7.05, 20.903], [1.198, 8.573, 16.089], [1.545, 10.576, 16.372], [0.47, 10.337, 12.549], [0.888, 2.972, 18.488], [9.517, 6.484, 10.802], [9.485, 5.041, 12.401], [5.607, 9.085, 19.233], [1.948, 9.057, 18.442], [4.045, 7.237, 13.648], [2.865, 7.64, 15.912], [0.882, 6.945, 10.265], [8.122, 8.665, 14.64], [4.271, 1.886, 14.134], [7.999, 9.124, 11.225], [10.255, 0.122, 18.134], [8.827, 4.971, 14.32], [3.976, 1.812, 16.713], [8.756, 0.515, 16.882]]}, "run_times": ["melt and quench of 2 cells with the learned potential PET-MAD, 64 runs (174 atoms): 2,159 to 5,844 s each on 4 vCPUs (AMD EPYC, Intel Xeon).", "r²SCAN relaxation, 128 runs (174 atoms): 508 to 2,954 s each on 16 vCPUs (AMD EPYC, Intel Xeon).", "HSE06 single point, 4 runs (174 atoms): 959 to 1,443 s each on 16 vCPUs (AMD EPYC)."]}